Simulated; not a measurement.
{"film": "amorphous Ga–Zn oxide (Ga:Zn = 1:1)", "defect": "an oxygen vacancy", "method": "Plane-wave PAW DFT in VASP 6.6.1, with the potentials In_d, Ga_d_GW, Zn, O and H, at 450 eV, in a periodic amorphous cell of about 72 metal atoms, made self-consistent at the one k-point (¼, ¼, ¼). Each run begins with a rough one in PBEsol, which in a charged cell gives a BRMIX warning, as it starts from neutral atoms. Every run is a single point at a structure that r²SCAN relaxed in our DFT code, in a cell that a learned potential had quenched. A defect's structure is a minimum from a search about one site. It needn't be the lowest there, nor its charge the stable one. The cell has one defect for about 100 O, and a uniform background cancels any charge. Its O are matched to the perfect film's by the least movement, which also names any vacant site, and a distance from the defect is from the nearest of that site and its H. r²SCAN and LAK are meta-GGAs, and HSE06 is a screened hybrid. A hyperfine coupling, as ESR or ENDOR sees it, is between the cell's one unpaired electron and a nucleus, with the atoms at rest, scalar relativity and no spin–orbit coupling. It has an isotropic (Fermi contact) part and a dipolar one, and its principal values include both. The core's polarisation is included for O, and left out for the metals. The nuclear g-factors are 5.586 for ¹H, −0.758 for ¹⁷O, 1.231 for ¹¹⁵In, 1.344 for ⁶⁹Ga and 0.350 for ⁶⁷Zn, from PySCF's table. An atom's spin is that within its own sphere, so the atoms' spins add up to less than one, and H's small sphere holds only about 37% of a neutral H atom's. The spread is the share of the atoms over which the spin lies, by the participation ratio of their spins' sizes. The pattern's standard deviation is that in field of all the ESR lines together, resolved splittings included, from the couplings of all the cell's In, Ga and H, taken as those isotopes, over all directions, at a g of 2 and in a much greater field. It isn't one line's width, and where one nucleus gives most of it, ESR may see separate lines. In, Ga and Zn count as bonded to O within 2.65, 2.35 and 2.5 Å, and to H within 2.45, 2.2 and 2.25, and H to O within 1.3.", "film's_making": "The film is modelled by 8 cubic, periodic and stoichiometric cells of 162 atoms, with no surface and no hydrogen of their own. A learned potential cooled each from a melt, at 10 K/ps from 1,900 to 700 K, at no pressure. r²SCAN relaxed the cells to zero pressure, though a cube keeps a shear stress of about 1 GPa, and aged them: it put a vacancy (neutral, and +2) or a proton at each O, or a hydride beside each metal atom, relaxed, undid that and relaxed again, and kept any form that was over 0.04 eV lower with no O–O or metal–metal bond. A wider search can still find lower ones. A sputtered or ALD film isn't made so, and its structure may differ.", "known_errors": "Such a form is almost never the stable one, and many sites have none. Of about 2,100, 99% lay over the mean of the two neighbouring charges in HSE06, and a neutral H atom by 1.7 to 3.2 eV. In eight small radicals in r²SCAN, each element's largest principal values were on average within 3% of those of PySCF with all electrons. In another, whose spin lies in a p orbital of O, r²SCAN's isotropic part there was 50% too large, and HSE06's 4%. At a Zn with spin in its d shell, the core's term that is left out can exceed the isotropic coupling. In six defects' cells in r²SCAN, four k-points moved the largest isotropic coupling by at most 3%, though in three the gap closed, so a larger cell, which wasn't tried, might not hold the electron so. LAK's and HSE06's values are at r²SCAN's structure, and would differ at their own. No second code has repeated a film.", "lab_check": "Against the largest principal values at ten nuclei, of interstitial Zn in ZnSe, H in CaF₂, muonium in MgO and the radicals ZnH, GaO and InO, HSE06's median miss was 5%, with eight within 30%, which passes our bars of 15% and three quarters. r²SCAN's was 5%, and LAK's 6%. But the only Ga and In among them, in GaO and InO, were 46 and 68% too small in HSE06, 30 and 44% in r²SCAN, and 10 and 12% in LAK. We found no measured coupling of a vacancy, or in a film.", "series": "Hyperfine couplings: oxygen vacancies in amorphous Ga–Zn oxide (Ga:Zn = 1:1)", "cell": {"name": "cell 4, site 72", "atoms_with_no_defect": "Ga36 Zn36 O90", "side_Å": 12.64, "film's_density_g/cm³": 5.17}, "charge": "+1", "metals_about_the_vacant_site_in_the_perfect_film": "Ga2Zn", "atoms_within_4_Å_of_the_defect_or_described_below,_by_their_numbers_in_this_cell,_xyz_in_Å": "the vacant site: 0.00 0.00 0.00; Ga 19: 1.16 -0.62 1.04; O 120: -0.14 0.69 -1.65; Ga 13: -1.62 0.82 -0.51; Zn 62: -1.34 -1.15 1.86; O 98: -2.47 0.20 0.99; O 142: 1.78 -2.11 0.27; O 124: 2.40 0.70 1.21; Zn 39: 1.11 2.17 -1.44; O 110: 0.43 -0.87 2.74; O 128: 0.92 3.11 0.23; Ga 1: -1.09 -0.05 -3.07; O 130: -2.65 0.01 -1.91; O 73: -2.01 2.63 -0.73; O 138: -0.84 -3.02 1.32; Zn 42: 0.54 -3.47 -0.17; Zn 68: 1.77 2.49 1.83; Ga 15: 3.70 0.79 -0.07; O 106: 3.01 1.84 -1.48; O 145: 0.49 2.12 3.27; O 159: -0.38 -3.52 -1.83; Ga 34: -4.33 0.57 1.22", "about_this_form": ["In r²SCAN this form's highest filled level lies over the conduction edge or within 0.6 eV of it, so in a larger cell the band may take its electrons."], "electrons": "one more than O²⁻, OH⁻, H⁻ and H₂ need", "spin's_spread": {"r²SCAN": 0.051, "LAK": 0.049, "HSE06": 0.043}, "atom_with_the_most_spin_in_its_sphere": {"r²SCAN": "Ga 19", "LAK": "Ga 19", "HSE06": "Ga 19"}, "nuclei,_which_are_any_H_and_the_atoms_with_the_most_spin_or_contact_density": [{"nucleus": "⁶⁹Ga of atom 19", "neighbours": "O at 1.79, 1.83 and 1.86 Å; nearest metal Zn at 2.69 Å", "from_the_defect_Å": 1.68, "in_the_perfect_film": "O at 1.78, 1.83, 1.84 and 1.89 Å; nearest metal Zn at 2.81 Å", "moved_from_there_Å": 0.21, "spin_in_s,_p_and_d": {"r²SCAN": "0.073 0.080 0.011", "LAK": "0.075 0.081 0.010", "HSE06": "0.077 0.085 0.014"}, "isotropic_coupling_MHz": {"r²SCAN": 1411, "LAK": 1451, "HSE06": 1468}, "principal_values_MHz": {"r²SCAN": [1354, 1357, 1522], "LAK": [1389, 1392, 1573], "HSE06": [1407, 1410, 1588]}}, {"nucleus": "¹⁷O of atom 110", "neighbours_(and_how_many_O_each_metal_has)": "Ga at 1.86 Å (4 O), Ga at 1.86 Å (3 O), Zn at 2.00 Å (4 O)", "from_the_defect_Å": 2.9, "in_the_perfect_film": "Ga at 1.83 Å (4 O), Ga at 1.86 Å (4 O), Zn at 2.01 Å (4 O)", "moved_from_there_Å": 0.06, "spin_in_s,_p_and_d": {"r²SCAN": "0.009 0.070 0.000", "LAK": "0.008 0.071 0.000", "HSE06": "0.009 0.071 0.000"}, "isotropic_coupling_MHz": {"r²SCAN": -80, "LAK": -80, "HSE06": -82}, "principal_values_MHz": {"r²SCAN": [-65, -66, -108], "LAK": [-66, -67, -107], "HSE06": [-67, -68, -112]}}, {"nucleus": "¹⁷O of atom 142", "neighbours_(and_how_many_O_each_metal_has)": "Ga at 1.79 Å (3 O), Zn at 1.89 Å (4 O), Zn at 1.91 Å (5 O)", "from_the_defect_Å": 2.78, "in_the_perfect_film": "Ga at 1.78 Å (4 O), Zn at 1.89 Å (4 O), Zn at 1.92 Å (5 O)", "moved_from_there_Å": 0.27, "spin_in_s,_p_and_d": {"r²SCAN": "0.005 0.045 0.000", "LAK": "0.005 0.049 0.000", "HSE06": "0.005 0.045 0.000"}, "isotropic_coupling_MHz": {"r²SCAN": -44.9, "LAK": -46.0, "HSE06": -44.7}, "principal_values_MHz": {"r²SCAN": [-35.4, -35.7, -63.5], "LAK": [-36.6, -36.7, -64.6], "HSE06": [-35.0, -35.5, -63.7]}}, {"nucleus": "⁶⁹Ga of atom 13", "neighbours": "O at 1.83, 1.86, 1.88 and 1.92 Å; nearest metal Ga at 2.75 Å", "from_the_defect_Å": 1.89, "in_the_perfect_film": "O at 1.84, 1.85, 1.85 and 1.89 Å; nearest metal Zn at 2.84 Å", "moved_from_there_Å": 0.09, "spin_in_s,_p_and_d": {"r²SCAN": "0.012 0.009 0.006", "LAK": "0.010 0.007 0.006", "HSE06": "0.011 0.010 0.007"}, "isotropic_coupling_MHz": {"r²SCAN": 235, "LAK": 201, "HSE06": 211}, "principal_values_MHz": {"r²SCAN": [226, 227, 252], "LAK": [192, 192, 219], "HSE06": [202, 203, 229]}}, {"nucleus": "⁶⁷Zn of atom 62", "neighbours": "O at 1.96, 2.00, 2.01 and 2.01 Å; nearest metal Ga at 2.69 Å", "from_the_defect_Å": 2.57, "in_the_perfect_film": "O at 1.95, 2.00, 2.01 and 2.01 Å; nearest metal Ga at 2.81 Å", "moved_from_there_Å": 0.06, "spin_in_s,_p_and_d": {"r²SCAN": "0.008 0.005 0.011", "LAK": "0.007 0.005 0.010", "HSE06": "0.009 0.007 0.010"}, "isotropic_coupling_MHz": {"r²SCAN": 38.2, "LAK": 31.2, "HSE06": 40.8}, "principal_values_MHz": {"r²SCAN": [34.5, 36.6, 43.6], "LAK": [27.3, 29.4, 37.0], "HSE06": [37.0, 39.0, 46.6]}}, {"nucleus": "⁶⁹Ga of atom 34", "neighbours": "O at 1.81, 1.81, 1.86 and 1.92 Å; nearest metal Zn at 2.95 Å", "from_the_defect_Å": 4.54, "in_the_perfect_film": "O at 1.81, 1.81, 1.86 and 1.89 Å; nearest metal Zn at 2.95 Å", "moved_from_there_Å": 0.08, "spin_in_s,_p_and_d": {"r²SCAN": "0.005 0.005 0.001", "LAK": "0.004 0.005 0.001", "HSE06": "0.004 0.005 0.001"}, "isotropic_coupling_MHz": {"r²SCAN": 95, "LAK": 84, "HSE06": 83}, "principal_values_MHz": {"r²SCAN": [91, 92, 103], "LAK": [80, 80, 92], "HSE06": [79, 80, 91]}}], "ESR_pattern's_standard_deviation_mT": {"whole": {"r²SCAN": 57.5, "LAK": 58.8, "HSE06": 59.5}, "without_the_nucleus_that_adds_most": {"r²SCAN": 11.0, "LAK": 9.4, "HSE06": 9.7}}, "run_times": ["r²SCAN single point with spin, and hyperfine couplings, in VASP (161 atoms): 1,421 s on 16 vCPUs (Intel Xeon).", "LAK single point with spin, and hyperfine couplings, in VASP (161 atoms): 1,883 s on 16 vCPUs (AMD EPYC).", "HSE06 single point with spin, and hyperfine couplings, in VASP (161 atoms): 3,290 s on 32 vCPUs (Intel Xeon)."]}